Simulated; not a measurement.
{"formula": "Fe2Sb3Te", "space_group": "Pm", "property": "electric field gradients and quadrupole couplings", "method": {"name": "r²SCAN", "program": "our DFT code", "known_error": "In our tests on 74 crystals, none a known magnet or with a U, 83 quadrupole couplings lay typically 10% from the measured ones, but small ones can be far off, and in four salts with nearly degenerate d orbitals Fe's Mössbauer splittings were mostly 1.6 to 3 times too large."}, "notes": ["The gradients are for atoms at rest. Vzz is the tensor's principal value of largest size. A coupling is the size of eQVzz/h, for the isotope's tabulated quadrupole moment Q (Stone, IAEA, INDC(NDS)-0833, 2021). A site's number counts its element's sites in the structure's order.", "Spin–orbit coupling is left out, which can move the gradients at and beside Sb and Te. In our tests it moved some heavy elements' by next to nothing, and Bi's in Bi₂Se₃ by over half.", "The gradients are those of the magnetic state, whose order, uneven filling of the orbitals or slight distortion can give a site a gradient or an asymmetry that the structure's symmetry forbids. Where it makes a site's atoms differ, the largest is given. An NQR line leaves out the hyperfine field of that order, which would split it.", "The remaining notes are on the crystal's structure and ground state.", "r²SCAN can give a metal moments that are too large, or that the real one lacks, and can choose the wrong order.", "r²SCAN puts the magnetic metals Cr, Fe and Co too low in energy beside many of their compounds, so this crystal's energy above the hull may be too high."], "caution": "Some of these results are doubtful; see the notes after them.", "structure": {"cell": {"a": 5.578, "b": 3.491, "c": 6.497, "beta": 90.58}, "sites": [["Fe", "1a", 0, 0, 0], ["Fe", "1b", 0.4942, 0.5, 0.496], ["Sb", "1a", 0.1937, 0, 0.6414], ["Sb", "1a", 0.7994, 0, 0.3553], ["Sb", "1b", 0.704, 0.5, 0.8483], ["Te", "1b", 0.3011, 0.5, 0.1377]], "relaxed_in": "r²SCAN", "starting_structure": "a calculated one from the Open Quantum Materials Database"}, "values": {"sites": {"Fe1": {"Vzz_1e21_V_per_m2": -10.4, "asymmetry": 0.44}, "Fe2": {"Vzz_1e21_V_per_m2": -6.39, "asymmetry": 0.9}, "Sb1": {"Vzz_1e21_V_per_m2": -19.2, "asymmetry": 0.06, "Vzz_axis": "towards a neighbouring Fe", "isotope": "121Sb", "quadrupole_coupling_size_MHz": 252, "highest_NQR_line_MHz": 75.7}, "Sb2": {"Vzz_1e21_V_per_m2": -19.7, "asymmetry": 0.13, "Vzz_axis": "at 14° to its shortest bond (to Fe)", "isotope": "121Sb", "quadrupole_coupling_size_MHz": 259, "highest_NQR_line_MHz": 77.5}, "Sb3": {"Vzz_1e21_V_per_m2": -26.9, "asymmetry": 0.91, "Vzz_axis": "at 13° to its shortest bond (to Fe)", "isotope": "121Sb", "quadrupole_coupling_size_MHz": 353, "highest_NQR_line_MHz": 94.8}, "Te": {"Vzz_1e21_V_per_m2": -11.2, "asymmetry": 0.64}}}, "ground_state": {"method": "r²SCAN", "program": "our DFT code", "energy_above_hull_meV_per_atom": 76, "magnetic_order": "ferrimagnetic"}, "repeats": [{"of": "a calculation of field gradients", "report": ["Electric field gradients at Sb, by VASP in r²SCAN, for the crystal at rest. Vzz is the tensor's principal value of largest size, in 10²¹ V/m², and η its asymmetry. C_Q is the size of eQVzz/h, for ¹²¹Sb, which has spin 5/2 and Q = −543 mb. Every atom is held where it was in our DFT code's calculation of the field gradients.", "Sb1: Vzz = −18.7 towards a neighbouring Fe and η = 0.06, so ¹²¹Sb has C_Q = 246 MHz and its highest NQR line at 73.7 MHz.", "Sb2: Vzz = −19.2 at 14° to its shortest bond (to Fe) and η = 0.13, so ¹²¹Sb has C_Q = 252 MHz and its highest NQR line at 75.4 MHz.", "Sb3: Vzz = −26.3 at 13° to its shortest bond (to Fe) and η = 0.91, so ¹²¹Sb has C_Q = 345 MHz and its highest NQR line at 92.5 MHz.", "Of these sites Sb3 counts, since its gradient is the largest.", "Vzz at other sites: Fe1 −10.2, Fe2 −5.92 (with η = 0.96, so of unsure sign), Te −11.2.", "Spin–orbit coupling is left out, which can move the gradients at and beside Sb and Te.", "In our tests in r²SCAN, gradients of over 10²¹ V/m² differed between the two codes by 2.5% in the median, and by 14% or more at one site in ten.", "The number of sites follows from the structure, which the repeat holds, so it isn't checked."]}], "notes_on_the_results": {"notes": ["By Löwdin's projections, Sb1's p orbital along the axis of Vzz holds 1.27 electrons, and the two across it 1.08 each on average; Sb2's p orbital along the axis of Vzz holds 1.27 electrons, and the two across it 1.08 each on average; Sb3's p orbital along the axis of Vzz holds 1.26 electrons, and the two across it 1.03 each on average. These counts move charge from anions to cations, so they compare only between sites with like neighbours, and to about 0.03 electron. In our tests such counts followed large changes of a gradient, but not always those of about 10%.", "At Fe1, Fe2 and Te, a coarser mesh of k-points may change the gradient by up to a quarter, or by 0.04 × 10²¹ V/m² where it is small.", "Where the asymmetry is near 1, Vzz's sign and axis say little."]}, "run_times": {"this_property": ["Our DFT code, r²SCAN single point with electric field gradients, 2 runs (6 atoms, spin-polarised): 2.8 min (1,456 k-points) and 3.9 min (3,060 k-points) on 16 vCPUs (AMD EPYC).", "Our DFT code, r²SCAN single point (6 atoms, 672 k-points, spin-polarised): 89 s on 16 vCPUs (AMD EPYC).", "Together these used 2.2 vCPU-hours."]}}